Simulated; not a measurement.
{"formula": "CaLa3Ir", "space_group": "P2_1", "property": "magnetic ground state among collinear orders", "method": {"name": "r²SCAN", "program": "dft", "known_error": "On metals with no moment on V to Ni or in an f shell in our tests, it told rightly whether a magnet has a net moment or is an antiferromagnet in 4 of 7, gave moments to 7 of 18 that have no magnetic order, and made weak magnets' moments several times too large. Its competing phases and elements may have used any of our builds. Put on one zero, their energies agreed within 0.13 meV per atom in nine of ten, but about one magnetic run in fifty ended in another state."}, "notes": ["The moments are spins alone, and a site's is that within a sphere whose radius is about 0.4 of its atom's shortest bond.", "A label such as La1 counts that element's sites, in the structure's order.", "The values leave out spin–orbit coupling."], "caution": "Some of these results are doubtful; see the notes after them.", "values": {"magnetic_order": "antiferromagnetic", "kind_of_order_is_decided_in_this_method": true, "net_moment_μB_per_formula_unit": 0.0, "site_moments_μB": {"La1": [0.07, -0.07]}, "list_of_orders": [{"order": "the ground state's order", "energy_meV_per_magnetic_atom": -14.6}, {"order": "no moments", "energy_meV_per_magnetic_atom": 0}]}, "structure": {"cell": {"a": 6.366, "b": 7.312, "c": 7.561, "beta": 98.06}, "sites": [["Ca", "2a", 0.0188, 0, 0.1005], ["La", "2a", 0.0773, 0.4615, 0.4144], ["La", "2a", 0.4565, 0.7493, 0.7376], ["La", "2a", 0.478, 0.2485, 0.7493], ["Ir", "2a", 0.3105, 0.0268, 0.4571]], "relaxed_in": "r²SCAN", "starting_structure": "a calculated one from the Alexandria database"}, "ground_state": {"method": "r²SCAN", "program": "dft", "energy_above_hull_meV_per_atom": 40}, "notes_on_the_results": {"notes": ["By their coarse meshes of k-points, the list's energies can be several meV off.", "Spins are opposed in all of the La1–La1 pairs at 4.05 Å. The spins form alternating (010) layers, 3.7 Å apart. Only some starts reach its moments, and DFT often gives such a metal moments that the real one lacks, so this one's may not be real.", "This is the lowest state found from nine collinear starts. The list's distances and energies, per magnetic atom, are from rougher runs with fewer k-points, on the structure relaxed from parallel spins. With the full k-points, and relaxed only where that promised a gain, this state lies 15.4 meV per magnetic atom below the state without moments. Relaxing this order promised next to no gain, so its structure is the one to which the parallel start relaxed. The atoms that count as magnetic here are 1/3 of the La."]}}